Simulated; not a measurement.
{"formula": "SrS", "space_group": "Fm-3m", "property": "point defect", "of": {"defect": "La on Sr's site"}, "method": {"name": "r²SCAN+rVV10 supercell at one k-point, searched from several starting structures in PBEsol, corrected for its size, and set against HSE06's band edges", "program": "VASP 6.6.1, with our DFT code for the band edges and the permittivity, and pydefect 0.10.1 for the correction", "known_error": "Twenty donors' levels were 0.15 eV from measured ones on average, but the seven deeper than 0.1 eV were 0.4 off and the worst 1.4; formation energies were 0.5 eV off for Schottky and Frenkel pairs, nearly all in halides, and a like calculation of neutral oxygen vacancies was 0.8 eV off."}, "notes": ["Charges from +1 to −3 were calculated, in a supercell of 54 atoms whose images lie 12.8 Å apart. There, at one mean-value k-point, away from Γ, VASP relaxed 18 defect structures with PBEsol, and then, with r²SCAN+rVV10, the best at each charge that the defect held. A relaxation stops, often at its first step in the second functional, once it is predicted to gain under 4 meV more in the first or 8 meV in the second, and that gain is counted. One that runs out of steps may have up to 50 meV left. The size correction (after Kumagai and Oba) uses a static permittivity of 10.2.", "The remaining notes are on the crystal's structure and ground state.", "The gap in r²SCAN+rVV10 is typically 20 to 30% too narrow, by our tests."], "caution": "Some of these results are doubtful; see the notes after them.", "structure": {"cell": {"a": 6.016}, "sites": [["Sr", "4a", 0, 0, 0], ["S", "4b", 0.5, 0.5, 0.5]], "relaxed_in": "r²SCAN+rVV10", "starting_structure": "a measured one from the Crystallography Open Database"}, "values": {"host_band_gap_eV": 3.45, "stable_charges": [1, 0], "further_charges_may_be_stable": true, "transition_levels": [{"charges": "+1/0", "above_valence_band_eV": null, "below_conduction_band_eV": null}], "formation_energy_with_fermi_level_at_valence_band_top_eV": {"+1": -2.71, "0": null, "-1": 4.64}, "formation_energy_with_fermi_level_in_mid_gap_eV": -0.99, "growth_for_these_energies": {"favours_the_defect": "most", "chemical_potentials_from_elements_at_0_K_eV": {"La": 0.0, "Sr": -0.05}, "in_equilibrium_with": ["solid LaS from the Materials Project"]}, "unpaired_electrons": {"+1": 0, "0": 1}}, "ground_state": {"method": "r²SCAN+rVV10", "program": "our DFT code", "energy_above_hull_meV_per_atom": 0, "magnetic_order": "none"}, "notes_on_the_results": {"notes": ["Aligned by the mean electrostatic potential, HSE06's valence-band top lies 0.40 eV below r²SCAN+rVV10's, and its conduction-band bottom 0.22 eV above r²SCAN+rVV10's, whose gap is 2.82 eV with the supercell's settings. Unless it is said below, a deep level stays put while those edges move, so its depth changes by that edge's shift.", "It isn't known whether the defect can turn negative.", "At a charge of +1, it has 6 S at 2.91 Å, where Sr had 6 S at 3.01 Å. At a charge of 0 the defect has the localised electron. 57% of its orbital is on one La. The La's 6 bonds to S, of 2.91 Å, lengthen by between 0.05 and 0.18 Å.", "Where La has a partly filled d or f shell, its levels are less sure, since r²SCAN misplaces such a shell. At a charge of −1 the extra electrons spread widely from each of the search's usual starting structures that settled in PBEsol, whose conduction band lies too low. So three distorted starting structures were relaxed again at a k-point where that band lies 0.28 eV higher. None gave a settled structure with those electrons localised in the gap. A DX centre isn't ruled out.", "These further numbers aren't settled. The distortion that traps the electron costs 0.72 eV, so that its light would peak at 2.66 eV.", "At a charge of 0 the electron settles on La, whose empty 4f levels r²SCAN puts too low, so that charge's energy and levels aren't settled.", "These numbers aren't settled, and are only for information. With the Fermi level at the valence-band top, the formation energy came out at 0.68 eV at a charge of 0. A localised carrier's energy is from an orbital of the distorted cell without it, and moves with its band edge from r²SCAN to HSE06. Counted from the valence-band top, the runs put the level (+1/0) at 3.39 eV.", "With the Fermi level at the valence-band top, the formation energy is 8.69 eV at a charge of −2 and 13.09 eV at −3. By these runs those charges are never stable, and in a larger cell the defect may not keep them.", "With the Fermi level less than 2.71 eV above the valence-band top its energy is below zero, so it would form until it had pushed the Fermi level back.", "At a charge of −1, where it isn't stable, the last carriers may be the band's own, which only so small a cell holds near the defect. Only the nearest neighbours are listed, so longer bonds may be left out. HSE06 often makes so wide a gap too narrow, by a few tenths of an eV or, in the widest, by over 2 eV, so levels may lie further from one edge or both than is given, and one just inside the true gap may be missed. The edges' error also passes into the formation energies of charged states, and of those with a shallow or localised carrier."]}, "run_times": {"this_property": ["Our DFT code, r²SCAN single point, 2 runs (2 atoms): 4 s (9×9×9 k-mesh) and 6 s (6×6×6 k-mesh) on 4 vCPUs (AMD EPYC).", "Our DFT code, r²SCAN single point with band energies, 3 runs (2 atoms): from 4 s (6×6×6 k-mesh, bands at 46 k-points) to 4 s (7×7×7 k-mesh, bands at 4 k-points) on 4 vCPUs (AMD EPYC), summing to 12 s.", "Our DFT code, HSE06 single point (2 atoms, 6×6×6 k-mesh): 4 s on 16 vCPUs (AMD EPYC).", "Our DFT code, r²SCAN DFPT Γ-point phonons, permittivity and Born charges with their ground state (2 atoms, 6×6×6 k-mesh, further k-points of its own for the field's response): 7 s on 4 vCPUs (AMD EPYC).", "pydefect, finite-size charge corrections, 24 runs: 2 to 3 s each on 4 vCPUs (AMD EPYC), summing to 59 s.", "Its runs, timed or not, include those on the perfect crystal, and any on an element, but not those behind its hull of competing phases."]}}